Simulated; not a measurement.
{"formula": "C14H12ClCoN11", "space_group": "P2_1", "property": "relaxed structure and formation energy", "method": {"name": "r²SCAN+rVV10", "program": "dft", "known_error": "On molecular and organic crystals with hydrogen in our tests, none with a Hubbard U, it put 14 formation energies 0.1 eV per atom below their measured enthalpies, and made volumes 5% too small, on average. Its competing phases and elements may have used any of our builds. Put on one zero, their energies agreed within 0.13 meV per atom in nine of ten, but about one magnetic run in fifty ended in another state."}, "notes": ["The hull is built from a list of measured and predicted phases of these elements, in the same method. Most of those were relaxed by a learned potential and then loosely by DFT, which in a few left the potential's cell as it was.", "In our tests the cohesive energies of 22 transition metals missed by 0.4 eV per atom on average, and a compound carries its elements' errors in proportion.", "The formation energy leaves out zero-point energy, which matters with so much hydrogen, and in our tests those of compounds rich in N–H bonds lay 0.06 to 0.19 eV per atom below their measured enthalpies.", "An organic compound can lie far above the hull and still keep, since its bonds change only over high barriers.", "The groups are judged by their atoms' distances, and leave out bonds to metals.", "A label such as C1 counts that element's sites, in the structure's order.", "The formation energy is relative to ferromagnetic fcc Co (lower in r²SCAN+rVV10 than its usual form), graphite, N₂ molecules, H₂ molecules and Cl₂ molecules.", "Our list of phases has no other structure of this formula, so none was compared.", "Without a U, the gap in r²SCAN+rVV10 of a compound with moments on an open d shell can be several times too narrow.", "r²SCAN+rVV10 can choose the wrong magnetic order, or give one to a crystal that really has none."], "values": {"formation_energy_eV_per_atom": -0.045, "energy_above_hull_meV_per_atom": 184, "cohesive_energy_eV_per_atom": 5.05, "band_gap_eV": 1.79, "gap_is_direct": false, "least_direct_gap_eV": 1.8, "density_g_per_cm3": 1.77, "volume_Å3_per_atom": 10.34, "magnetic_order": "antiferromagnetic", "kind_of_order_is_decided_in_this_method": true, "net_moment_μB_per_formula_unit": 0.0, "covalent_groups_of_non_metals_per_formula_unit": {"C6H6N4": 2, "C2N3": 1}, "dimensions_of_bonding": 1, "is_polar": true, "nearest_neighbours_Å": {"N–H": 1.03, "C–H": 1.08, "C–N": 1.17, "Co–N": 2.07, "H–Cl": 2.16}, "neighbours": {"Co": "6 N at 2.07 to 2.17 Å [CoN₆ octahedron, angles 79 to 103°]", "C1, C5, C10 and C13": "2 N at 1.33 to 1.35 Å and 1 C at 1.43 Å", "C2, C4, C6, C7, C8, C11, C12 and C14": "1 H at 1.08 Å, 1 N at 1.37 Å and 1 C at 1.37 Å (N–C–C 106 to 109°)", "C3 and C9": "2 N at 1.17 to 1.29 Å (173 to 174° apart)", "N1 and N8": "1 C at 1.17 Å and 1 Co at 2.07 to 2.17 Å (C–N–Co 119 to 171°)", "N2, N7, N9 and N11": "1 H at 1.03 Å and 2 C at 1.35 to 1.37 Å (C–N–C 107°)", "N3, N4, N5 and N10": "2 C at 1.33 to 1.37 Å (106° apart) and 1 Co at 2.12 to 2.15 Å", "N6": "2 C at 1.29 Å (124° apart)", "H1, H3, H4, H5, H6, H7, H11 and H12": "1 C at 1.08 Å", "H2, H8, H9 and H10": "1 N at 1.03 Å, facing 1 Cl at 2.16 to 2.22 Å (N–H···Cl 156 to 159°)", "Cl": "4 H (1 at 2.16, 1 at 2.21 and 2 at 2.22 Å)"}, "lowest_mixture_of_other_formulas": [{"formula": "C3H6N6", "space_group": "P2_1/c", "share_of_atoms": 0.513, "formation_energy_eV_per_atom": -0.23}, {"formula": "C", "share_of_atoms": 0.256}, {"formula": "NH4Cl", "space_group": "P-43m", "share_of_atoms": 0.154, "formation_energy_eV_per_atom": -0.706, "structure_is_from": "the Materials Project"}, {"formula": "N2", "space_group": "P4_2/mnm", "share_of_atoms": 0.051, "formation_energy_eV_per_atom": -0.047, "structure_is_from": "the Materials Project"}, {"formula": "Co", "share_of_atoms": 0.026}], "energy_above_that_mixture_meV_per_atom": 184}, "structure": {"cell": {"a": 7.885, "b": 13.644, "c": 8.059, "beta": 111.52}, "sites": [["Co", "2a", 0.1533, -0.0003, 0.1031], ["C", "2a", 0.0027, 0.5298, 0.6264], ["C", "2a", 0.0836, 0.8568, 0.7517], ["C", "2a", 0.0976, 0.6677, 0.1513], ["C", "2a", 0.1248, 0.1413, 0.5767], ["C", "2a", 0.1158, 0.4556, 0.7382], ["C", "2a", 0.1777, 0.8442, 0.6398], ["C", "2a", 0.2182, 0.1338, 0.4632], ["C", "2a", 0.2055, 0.354, 0.9583], ["C", "2a", 0.2647, 0.8054, 0.2582], ["C", "2a", 0.3087, 0.9583, 0.8361], ["C", "2a", 0.3231, 0.3452, 0.869], ["C", "2a", 0.3629, 0.6406, 0.9256], ["C", "2a", 0.4238, 0.0327, 0.9455], ["C", "2a", 0.4825, 0.6362, 0.8377], ["N", "2a", 0.0056, 0.6119, 0.0474], ["N", "2a", 0.0149, 0.5747, 0.4823], ["N", "2a", 0.0767, 0.4235, 0.8763], ["N", "2a", 0.1378, 0.064, 0.3367], ["N", "2a", 0.1661, 0.9282, 0.8737], ["N", "2a", 0.1978, 0.7225, 0.2808], ["N", "2a", 0.2644, 0.4102, 0.73], ["N", "2a", 0.3282, 0.8827, 0.2538], ["N", "2a", 0.3199, 0.9094, 0.6951], ["N", "2a", 0.3851, 0.0686, 0.0812], ["N", "2a", 0.4248, 0.5745, 0.063], ["H", "2a", 0.0393, 0.3205, 0.2526], ["H", "2a", 0.1103, 0.5578, 0.4276], ["H", "2a", 0.147, 0.1862, 0.6928], ["H", "2a", 0.1554, 0.7955, 0.5286], ["H", "2a", 0.209, 0.316, 0.0767], ["H", "2a", 0.2404, 0.6826, 0.8997], ["H", "2a", 0.3389, 0.1727, 0.4681], ["H", "2a", 0.3238, 0.4242, 0.6381], ["H", "2a", 0.3665, 0.5553, 0.1535], ["H", "2a", 0.4168, 0.9221, 0.6399], ["H", "2a", 0.4428, 0.3008, 0.8937], ["H", "2a", 0.4776, 0.6758, 0.7203], ["Cl", "2a", 0.3388, 0.4804, 0.3859]], "relaxed_in": "r²SCAN+rVV10", "before_relaxation": {"source": "a measured one from the Crystallography Open Database", "space_group": "P2_1", "cell": {"a": 7.969, "b": 13.828, "c": 8.155, "beta": 110.58}, "sites": [["Co", "2a", 0.1457, 0, 0.0957], ["C", "2a", 0.0089, 0.5313, 0.634], ["C", "2a", 0.0849, 0.8574, 0.7487], ["C", "2a", 0.1042, 0.666, 0.159], ["C", "2a", 0.1171, 0.1397, 0.5669], ["C", "2a", 0.1211, 0.4566, 0.7444], ["C", "2a", 0.1811, 0.8452, 0.6408], ["C", "2a", 0.2075, 0.1328, 0.4536], ["C", "2a", 0.2094, 0.356, 0.9572], ["C", "2a", 0.2599, 0.8043, 0.2554], ["C", "2a", 0.3038, 0.9583, 0.8323], ["C", "2a", 0.3224, 0.3467, 0.8662], ["C", "2a", 0.3742, 0.6394, 0.935], ["C", "2a", 0.4169, 0.0331, 0.9406], ["C", "2a", 0.4919, 0.635, 0.8483], ["N", "2a", 0.0144, 0.6116, 0.0587], ["N", "2a", 0.0215, 0.5741, 0.4907], ["N", "2a", 0.0833, 0.4257, 0.8812], ["N", "2a", 0.1288, 0.0648, 0.3275], ["N", "2a", 0.1622, 0.9289, 0.8691], ["N", "2a", 0.2065, 0.72, 0.2874], ["N", "2a", 0.265, 0.4116, 0.73], ["N", "2a", 0.313, 0.8811, 0.2429], ["N", "2a", 0.3192, 0.9098, 0.6947], ["N", "2a", 0.3768, 0.068, 0.0731], ["N", "2a", 0.4346, 0.5737, 0.0704], ["H", "2a", 0.0194, 0.3219, 0.2582], ["H", "2a", 0.1027, 0.5624, 0.4428], ["H", "2a", 0.144, 0.1813, 0.6655], ["H", "2a", 0.1566, 0.8006, 0.5467], ["H", "2a", 0.2167, 0.3198, 0.0584], ["H", "2a", 0.2713, 0.6796, 0.9078], ["H", "2a", 0.3104, 0.1697, 0.4607], ["H", "2a", 0.3129, 0.4218, 0.6493], ["H", "2a", 0.3852, 0.561, 0.149], ["H", "2a", 0.4027, 0.9182, 0.6484], ["H", "2a", 0.4215, 0.3038, 0.8916], ["H", "2a", 0.4845, 0.6725, 0.7485], ["Cl", "2a", 0.3438, 0.478, 0.3917]]}}, "measured": ["Measured at 150 K: a = 7.969 Å, b = 13.828 Å, c = 8.155 Å and β = 110.58° (Marshall et al., Chemical Communications, 2002; COD 7114187). The relaxed volume is 4.1% smaller. In the measured cell, the relaxed fractional coordinates put every atom but H within 0.13 Å of its measured place, and every H within 0.24 Å. A measured place of H is often rough, above all where it was found with X-rays, which hardly see H and put it too near the atom that it is bonded to."], "notes_on_the_results": {"notes": ["DFT reaches this structure both by itself and after a learned potential has taken the relaxation's first steps. No distortion of lower symmetry was looked for, except any that an order of spins or orbitals brings, so the crystal may be unstable against one.", "The strongest bonds, judged by their lengths, form chains and single Cl atoms, and the shortest contact between those is H–Cl at 2.16 Å. Between atoms other than H it is N–Cl at 3.15 Å.", "The spins lie 7.2 Å or more apart and hardly couple, so they would be paramagnetic at all but the lowest temperatures.", "The band gap is indirect, from Γ to the zone-boundary point k = (0.5, 0, −0.5). The least direct gap lies at Γ. Here k is in the reciprocal axes of the conventional cell."]}, "run_times": {"relaxation_and_ground_state": ["The learned potential PET-OMat, first guess at the structure, which DFT may not use (78 atoms): 57 s on 4 vCPUs (AMD EPYC).", "r²SCAN+rVV10 single point, 20 runs: from 16 s (78 atoms, 12 k-points, light settings) to 48 s (156 atoms, 8 k-points, spin-polarised, light settings) on 16 vCPUs (AMD EPYC), summing to 9.8 min.", "r²SCAN+rVV10 relaxation, 5 runs (78 atoms, spin-polarised): from 61 s (8 k-points, 10 steps) to 5.0 min (18 k-points, 20 steps) on 16 vCPUs (AMD EPYC), summing to 10 min.", "r²SCAN+rVV10 single point with band energies, 2 runs (78 atoms, 48 k-points, spin-polarised): 2.6 min (bands at 41 k-points) and 4.0 min (bands at 112 k-points) on 16 vCPUs (AMD EPYC).", "Together these used 7.1 vCPU-hours."]}}